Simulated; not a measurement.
{"formula": "Tl3Sc2PaS6", "space_group": "C2/m", "property": "electric field gradients and quadrupole couplings", "method": {"name": "r²SCAN+rVV10", "program": "dft", "known_error": "In our tests on 74 crystals, none a known magnet or with a U, 83 quadrupole couplings lay typically 10% from the measured ones, but small ones can be far off, and in four salts with nearly degenerate d orbitals Fe's Mössbauer splittings were mostly 1.6 to 3 times too large."}, "notes": ["The gradients are for atoms at rest. Vzz is the tensor's principal value of largest size. A coupling is the size of eQVzz/h, for the isotope's tabulated quadrupole moment Q (Stone, IAEA, INDC(NDS)-0833, 2021). A site's number counts its element's sites in the structure's order.", "Spin–orbit coupling is left out, which can move the gradients at and beside Tl and Pa. In our tests it moved some heavy elements' by next to nothing, and Bi's in Bi₂Se₃ by over half.", "We haven't compared a gradient at Tl1 and Tl2 with measurement, so the known error doesn't cover it.", "The gradients are those of the magnetic state, whose order, uneven filling of the orbitals or slight distortion can give a site a gradient or an asymmetry that the structure's symmetry forbids. Where it makes a site's atoms differ, the largest is given. An NQR line leaves out the hyperfine field of that order, which would split it.", "The remaining notes are on the crystal's structure and ground state.", "Few compounds of Pa have been made, so a missing competing phase is likelier than usual.", "A partly filled 5f shell has several states in r²SCAN, and a calculation can end in one that is up to 0.1 eV per atom above the lowest, with another gap and another ranking of the magnetic orders.", "r²SCAN puts the filled 5f levels of protactinium too high and the empty ones too low, which can close a gap, and then makes its magnetic order unreliable.", "r²SCAN+rVV10 can give a metal moments that are too large, or that the real one lacks, and can choose the wrong order."], "caution": "The crystal's structure or ground state is in some doubt; see the notes after the results.", "values": {"sites": {"Tl1": {"Vzz_1e21_V_per_m2": 7.71, "asymmetry": 0.09}, "Tl2": {"Vzz_1e21_V_per_m2": 7.48, "asymmetry": 0.21}, "Sc": {"Vzz_1e21_V_per_m2": 0.57, "asymmetry": 0.03, "Vzz_axis": "at 55° to its shortest bond (to S)", "isotope": "45Sc", "quadrupole_coupling_size_MHz": 3.04, "highest_NQR_line_MHz": 0.652}, "Pa": {"Vzz_1e21_V_per_m2": null}, "S1": {"Vzz_1e21_V_per_m2": -2.28, "asymmetry": 0.43, "isotope": "33S", "quadrupole_coupling_size_MHz": 3.82, "highest_NQR_line_MHz": 1.97}, "S2": {"Vzz_1e21_V_per_m2": -2.28, "asymmetry": 0.46, "isotope": "33S", "quadrupole_coupling_size_MHz": 3.83, "highest_NQR_line_MHz": 1.98}}}, "structure": {"cell": {"a": 6.598, "b": 11.428, "c": 8.215, "beta": 105.7}, "sites": [["Tl", "2a", 0, 0, 0], ["Tl", "4g", 0, 0.3339, 0], ["Sc", "4h", 0, 0.1667, 0.5], ["Pa", "2d", 0, 0.5, 0.5], ["S", "4i", 0.2149, 0, 0.6832], ["S", "8j", 0.2352, 0.3267, 0.6836]], "relaxed_in": "r²SCAN+rVV10", "starting_structure": "a calculated one from the Alexandria database"}, "ground_state": {"method": "r²SCAN+rVV10", "program": "dft", "energy_above_hull_meV_per_atom": 63, "magnetic_order": "ferromagnetic", "kind_of_order_is_decided_in_this_method": false}, "notes_on_the_results": {"notes": ["In 10²¹ V/m², Vzz comes out as +14.0 (asymmetry 0.02) at Pa. That isn't given as a value, since the f shell may be partly filled, and this calculation can't be relied on for which of its orbitals are filled.", "At Tl1, Tl2, S1 and S2, a coarser mesh of k-points may change the gradient by up to a quarter, or by 0.04 × 10²¹ V/m² where it is small.", "The remaining notes are on the crystal's structure and ground state.", "The ground state's moments on protactinium are the spins alone, without the orbital moments that spin–orbit coupling brings. The real moments on protactinium, and their order, may be quite different, or they may vanish.", "The magnetic order is undecided, since the lowest states are too close to rank with confidence.", "Spin–orbit coupling takes the ground state's density of states at the Fermi level from 0.36 to 0.64 per eV per atom. So large a change may come from a sharp peak, and is then unreliable."]}, "run_times": {"this_property": ["r²SCAN+rVV10 single point with electric field gradients, 2 runs (12 atoms, spin-polarised): 2.6 min (288 k-points) and 5.1 min (700 k-points) on 16 vCPUs (Intel Xeon)."]}}